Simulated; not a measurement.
{"formula": "MgTiO3", "space_group": "R3c", "property": "Pockels effect", "method": {"name": "r²SCAN perturbation theory for χ⁽²⁾, the Raman tensors, the Born charges and the vibrations at Γ, in a clamped cell at 0 K and at low optical frequency", "program": "The DFT code, with our own scripts for combining those by Veithen, Gonze and Ghosez's formula", "known_error": "In our tests on ten bulk crystals with gaps over 1.5 eV in r²SCAN, a main entry was typically 16% from the measured one and 0.6 to 1.3 times it, but three or four times off against films of AlN and GaN, and other entries were rougher."}, "notes": ["r is in Voigt's notation, with x along a and z along c. Symmetry gives the entries that aren't listed, and all change sign in the inverted crystal.", "Each largest value is over all polarisations of the light and directions of the field. The field's sense, which isn't given, is the one that makes r positive, and its parts' signs follow that.", "A field E changes the refractive index n by −n³rE/2.", "The remaining notes are on the crystal's structure and ground state.", "In a wide-gap oxide of Ti, V, Nb, Ta, Mo or W, the gap in r²SCAN is typically 0 to 15% below the measured edge of absorption, by our tests."], "caution": "The crystal's structure or ground state is in some doubt; see the notes after the results.", "structure": {"cell": {"a": 5.069, "c": 13.743}, "sites": [["Mg", "6a", 0, 0, 0], ["Ti", "6a", 0, 0, 0.2141], ["O", "18b", 0.0425, 0.3465, 0.2734]], "relaxed_in": "r²SCAN", "starting_structure": "a calculated one from the Materials Cloud three-dimensional crystals database, as copied in the data set Massive Atomic Diversity"}, "values": {"largest_r_pm_per_V": 20.3, "largest_n3r_pm_per_V": 185, "largest_n3r_over_the_permittivity_along_the_field_pm_per_V": 10.9, "of_the_largest_r": {"light_polarised": "along c", "field": "along c", "electrons_part_pm_per_V": 4.67, "ions_part_pm_per_V": 15.6, "clamped_permittivity_along_the_field": 16.9, "vibrations_that_give_most": [{"frequency_cm-1": 301, "part_pm_per_V": 11.7, "kinetic_energy": "61% on O and 39% on Ti"}, {"frequency_cm-1": 601, "part_pm_per_V": 3.86, "kinetic_energy": "96% on O"}]}, "r_pm_per_V": {"r33": 20.3, "r51": 8.4, "r13": 5.52, "r22": -0.43}, "electrons_parts_pm_per_V": {"r33": 4.67, "r51": 0.78, "r13": 0.7, "r22": -0.47}, "ions_parts_pm_per_V": {"r33": 15.6, "r51": 7.62, "r13": 4.82, "r22": 0.05}, "refractive_indices_for_light_polarised": {"across c": 2.203, "along c": 2.089}}, "measured": ["Measured on MgTiO3 (geikielite, R-3): refractive index 2.31 (at 589 nm, in the basal plane).", "Measured on MgTiO3 (geikielite, R-3): refractive index 1.95 (single crystal, along c, natural mineral).", "Measured on MgTiO3 (geikielite, R-3): refractive index 2.33 (at 589 nm, in the basal plane).", "Measured on MgTiO3 (geikielite, R-3): refractive index 1.96 (at 589 nm, along c)."], "ground_state": {"method": "r²SCAN", "program": "dft", "energy_above_hull_meV_per_atom": 21, "magnetic_order": "none"}, "notes_on_the_results": {"notes": ["The electrons' response keeps r²SCAN's own gap, which is about 3.9 eV on its k-mesh, though a mesh can miss the band edges. The cell is clamped, as above its acoustic resonances, so the part that a piezoelectric strain adds is left out.", "The product n³r is largest for about the same light and field as r.", "The ratio of n³r to the clamped permittivity along the field is largest for about the same light and field as r.", "The remaining notes are on the crystal's structure and ground state.", "The crystal lies 21 meV per atom above another structure of this formula, a measured one (COD 9003758) in space group R-3."]}, "run_times": {"this_property": ["r²SCAN DFPT Raman tensors and χ⁽²⁾ with their ground state (10 atoms, 3×3×3 k-mesh, 4×4×4 k-mesh for the field's response in a reduced basis): 89 s on 16 vCPUs (AMD EPYC).", "r²SCAN DFPT Γ-point phonons, permittivity and Born charges with their ground state (10 atoms, 108 k-points, 144-point k-mesh for the field's response in a reduced basis): 2.5 min on 16 vCPUs (Intel Xeon).", "Together these used 64 vCPU-minutes."]}}